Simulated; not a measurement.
{"formula": "MnNi6Zn3", "space_group": "P2_1/m", "property": "orbital make-up of the electronic states", "method": {"name": "r²SCAN, with Löwdin's projections of the states", "program": "our DFT code", "known_error": "In our tests on 61 crystals, our DFT code and VASP agreed within 0.05 eV on a centre and 1 point on a share nine times in ten, but another choice of orbitals often changes a share by 10 to 60% of itself, and typically moves a centre by 0.1 eV, or by 0.3 for an early metal's d and 0.7 for a metal's p."}, "notes": ["Our DFT code projects the states on free atoms' orbitals, made orthogonal by Löwdin's method, and our own script averages over energy, so counts and shares are approximate.", "A shell's centre is the mean energy of the middle 80% of its filled states, over all its element's atoms, and its marks are the means around their 10% and 90% points. Its count includes its share of the bonds, so a formally empty shell has one too.", "In our tests against measurement (in arXiv:1505.05245 and arXiv:2007.11150), r²SCAN put the d states of Zn and Cd 1.6 to 3.2 eV too high.", "Energies are from the Fermi level, and states are counted down to −12 eV, or −17 for Zn 3d. A shell may have gaps between its marks, so its centre is a mean and needn't be a level. Weight in a distant band can pull a mark far out, and the centre too.", "Densities of states are of both spins, and are converged to about 5%, except beside narrow peaks and in dips. Those at the Fermi level are averaged over about 0.1 eV, so beside a steep edge they take in its tail.", "The rest of the states lies in shells that aren't named, such as most elements' outer s, or in no orbital, as between the atoms. Most metals' empty p shells aren't projected on, so their neighbours' counts and shares take in part of that weight.", "The remaining notes are on the crystal's structure and ground state.", "r²SCAN can give a metal moments that are too large, or that the real one lacks, and can choose the wrong order."], "caution": "The crystal's structure or ground state is in some doubt; see the notes after the results.", "structure": {"cell": {"a": 7.647, "b": 3.7, "c": 8.127, "beta": 94.69}, "sites": [["Mn", "2e", 0.054, 0.25, 0.3918], ["Ni", "2e", 0.1484, 0.25, 0.7045], ["Ni", "2e", 0.3545, 0.25, 0.3012], ["Ni", "2e", 0.5492, 0.25, 0.8978], ["Ni", "2e", 0.7485, 0.25, 0.5], ["Ni", "2e", 0.8494, 0.25, 0.7957], ["Ni", "2e", 0.9507, 0.25, 0.0931], ["Zn", "2e", 0.2495, 0.25, 0.0099], ["Zn", "2e", 0.4474, 0.25, 0.6009], ["Zn", "2e", 0.6532, 0.25, 0.1961]], "relaxed_in": "r²SCAN", "starting_structure": "a calculated one from the Alexandria database"}, "values": {"filled_shells": {"Mn 3d": {"electrons_per_atom": 5.7, "centre_eV": -2.71, "lower_mark_eV": -4.4, "upper_mark_eV": -0.8}, "Ni 3d": {"electrons_per_atom": 9.0, "centre_eV": -1.88, "lower_mark_eV": -3.6, "upper_mark_eV": -0.7}, "Zn 3d": {"electrons_per_atom": 10.0, "centre_eV": -7.43, "lower_mark_eV": -7.9, "upper_mark_eV": -6.7}}, "states_at_the_fermi_level_per_eV_per_atom": 0.49, "mean_states_per_eV_per_atom_in_ranges_from_the_fermi_level": {"−1.5 to 0 eV": 1.71, "−0.3 to 0 eV": 0.5, "0 to 0.3 eV": 0.52, "0 to 1.5 eV": 0.44}, "shares_at_the_fermi_level_percent": {"Ni 3d": 72, "Mn 3d": 5, "Zn 3d": 1, "the rest": 22}, "states_at_the_fermi_level_per_eV_per_atom_of_its_element": {"Mn 3d": 0.24, "Ni 3d": 0.59, "Zn 3d": 0.011}}, "ground_state": {"method": "r²SCAN", "program": "our DFT code", "energy_above_hull_meV_per_atom": 46, "magnetic_order": "ferromagnetic", "kind_of_order_is_decided_in_this_method": false}, "notes_on_the_results": {"notes": ["Within 1.5 eV of the Fermi level the density of states, per eV and atom and averaged over about 0.1 eV, is highest (2.79) at −1.15 eV. It stays above half of that from −2.98 to −0.63 eV, which reaches beyond those 1.5 eV. Within 1.5 eV of the Fermi level it is lowest (0.37) at +0.90 eV.", "The remaining notes are on the crystal's structure and ground state.", "The crystal's relaxation moved far from the starting structure.", "The magnetic order is undecided, since the lowest states are too close to rank with confidence."]}, "run_times": {"this_property": ["Our DFT code, r²SCAN single point with density of states (20 atoms, 250 k-points, 1,296-point k-mesh for the density of states, spin-polarised): 4.5 min on 16 vCPUs (Intel Xeon)."]}}